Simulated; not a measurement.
{"series": "The resistance of grain boundaries in ZrN (rock salt): symmetric tilt about [001]", "what_changes": "the tilt angle, which is 0° on (100). A member keeps its usual name, which may be another description of the same boundary.", "about": "These values are gathered from the members' own records, and the series may have further members that aren't given here. A pair of members is compared in the methods that have both. The methods disagree on it if two put it in opposite orders, each by more than any stated margin, and it's otherwise too close to tell if one is within that margin. Signs are counted likewise. A percentage is null where the mean size is within the margin. Agreement between methods doesn't show that they're right.", "quantities": [{"quantity": "the specific resistance at 300 K, in fΩ m²", "methods_and_checks": [{"for": ["Σ17 (410)[001] symmetric tilt boundary, at 28.1°"], "about": "Landauer transmission from plane-wave DFT, in r²SCAN, PBEsol and LDA, across one flat, ordered boundary that r²SCAN relaxed from potentials' proposals. The resistance leaves out the perfect crystals' ballistic one. We found no usable measurement of the resistance of a boundary or fault in such a compound. On elemental metals' clean boundaries this method missed its lab check, as in earlier studies, since real polycrystals resisted up to several times as much."}, {"for": ["Σ5 (310)[001] symmetric tilt boundary, at 36.9°", "Σ5 (210)[001] symmetric tilt boundary, at 53.1°", "Σ13 (320)[001] symmetric tilt boundary, at 67.4°", "Σ25 (430)[001] symmetric tilt boundary, at 73.7°"], "about": "Landauer transmission from plane-wave DFT, in r²SCAN, PBEsol and LAK (the meta-GGA of Lebeda, Aschebrock and Kümmel), across one flat, ordered boundary that r²SCAN relaxed from potentials' proposals. The resistance leaves out the perfect crystals' ballistic one. We found no usable measurement of the resistance of a boundary or fault in such a compound. On elemental metals' clean boundaries this method missed its lab check, as in earlier studies, since real polycrystals resisted up to several times as much."}], "members": [{"member": "Σ17 (410)[001] symmetric tilt boundary, at 28.1°", "note": "In r²SCAN and PBEsol: the program warned of uncompensated moments. In PBEsol and LDA: the program warned of lost moment. In the transmission's longer slab r²SCAN leaves a force of 0.22 eV/Å on a relaxed atom.", "r²SCAN": 1.24, "PBEsol": 1.2, "LDA": 1.19}, {"member": "Σ5 (310)[001] symmetric tilt boundary, at 36.9°", "note": "In the transmission's longer slab r²SCAN leaves a force of 0.27 eV/Å on a relaxed atom.", "r²SCAN": 1.31, "PBEsol": 1.28, "LAK": 1.32}, {"member": "Σ5 (210)[001] symmetric tilt boundary, at 53.1°", "note": "In the transmission's longer slab r²SCAN leaves a force of 0.18 eV/Å on a relaxed atom.", "r²SCAN": 1.49, "PBEsol": 1.46, "LAK": 1.53}, {"member": "Σ13 (320)[001] symmetric tilt boundary, at 67.4°", "note": "In the transmission's longer slab r²SCAN leaves a force of 0.25 eV/Å on a relaxed atom.", "r²SCAN": 0.945, "PBEsol": 0.896, "LAK": 0.959}, {"member": "Σ25 (430)[001] symmetric tilt boundary, at 73.7°", "note": "The bicrystal in which it was searched was distorted even in its grains' middles, so thicker grains may have another form. In the transmission's longer slab r²SCAN leaves a force of 0.34 eV/Å on a relaxed atom.", "r²SCAN": 0.688, "PBEsol": 0.664, "LAK": 0.689}], "agreement": {"margin": 0.02, "all methods": {"on_each_member's_sign": {"agree": 5, "disagree": 0}, "on_each_pair's_order": {"agree": 10, "disagree": 0}}, "PBEsol against r²SCAN": {"on_each_member's_sign": {"agree": 5, "disagree": 0}, "on_each_pair's_order": {"agree": 10, "disagree": 0}, "mean_difference": -0.0346, "mean_absolute_difference_as_percent_of_the_mean_size": 3.0, "mean_absolute_difference_in_changes_between_members_as_percent_of_their_mean_size": 3.0}, "LAK against r²SCAN": {"on_each_member's_sign": {"agree": 4, "disagree": 0}, "on_each_pair's_order": {"agree": 6, "disagree": 0}, "mean_difference": 0.0163, "mean_absolute_difference_as_percent_of_the_mean_size": 1.5, "mean_absolute_difference_in_changes_between_members_as_percent_of_their_mean_size": 4.4}}}]}